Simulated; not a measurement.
{"material": "amorphous Ga₆₅Zn₃₅ oxide", "family": "amorphous oxide semiconductors", "design": {"base": "Zn", "second": "Ga", "second_percent": 65, "third": null, "third_percent": 0, "fourth": null, "fourth_percent": 0}, "nominal_atomic_percent": {"Ga": 27.96, "O": 56.99, "Zn": 15.05}, "method": "One cell of this glass, which learned potentials quenched from the melt and DFT then relaxed. One cell's values scatter about the glass's. Springs kept the hot anions from pairing. So fast a quench leaves more disorder than a real glass has, and the composition may really crystallise or unmix. VASP then calculated the cells in r²SCAN+rVV10 at one k-point, without spin. A cell counts as relaxed if no force is over 0.15 eV/Å. A learned potential proposes how the ions follow a strain or a field, and directions in which it slides are pinned. That can leave one cell's modulus a fifth too high. The moduli are Voigt's averages, an upper bound. Neighbours are counted within 1.32 times the cation's usual distance to its three nearest anions, and their means are over the cations. The mean bond length averages each kind of bond's median. The formation energy is from the elements' crystals and molecules, whose runs had their own cutoff and k-meshes, with no correction. The electrons' responses are plain r²SCAN's. ε∞ is from our DFT code, by perturbation theory on a 3×3×3 mesh, with the cells as VASP had relaxed them. The ions' part of κ is VASP's, with Born charges from a finite field at one k-point. The spectrum is VASP's, of independent electrons on a 3×3×3 mesh, with the empty bands raised by HSE06's shift. Tauc's line is fitted where α is 30,000 to 200,000 per cm, and no gap is given where it ends well below the cells' lowest transitions. The index is at 633 nm, from our DFT code's ε∞, with that spectrum's dispersion.", "check_against_measurements": {"summary": "Against measurements on dense films and bulk glasses of oxides and oxynitrides, this method's mean error, and its root-mean-square error in a change, were: density 1% low and 5% (45 cases); Young's modulus 18% low and 21% (29 cases); index 1% high and 3% (34 cases); dielectric constant κ 3% low and 37% (76 cases); Tauc gap 13% low and 23% (31 cases, and 1 with no value). Over amorphous materials of all sorts, they were 1% high and 2% for 50 bond lengths, and 1% high and 13% for 53 coordination numbers. No formation energy or thermal conductivity was compared. Those cases had ε∞ from VASP's finite field at one k-point, so the index and κ with our DFT code's ε∞ haven't been compared with measurements.", "properties": {"density": {"bar": "met", "least_change_taken_as_resolved": "12%"}, "Young's modulus": {"bar": "missed, with an error in a change of 21% (23% among films), against a bar of 11% and 64% for predicting no change", "least_change_taken_as_resolved": "26%"}, "refractive index": {"bar": "missed, with an error in a change of 4.1% among films, against a bar of 3.5% and 19% for predicting no change", "least_change_taken_as_resolved": "7%"}, "dielectric constant κ": {"bar": "missed, with an error in a change of 37% (45% among films), against a bar of 15% and 90% for predicting no change", "least_change_taken_as_resolved": "57%"}, "mean bond length": {"bar": "missed, with an error in a change of 2.7% among films, against a bar of 2% and 22% for predicting no change", "least_change_taken_as_resolved": "4%"}, "mean coordination number": {"bar": "missed, with an error in a change of 13% (15% among films), against a bar of 10% and 69% for predicting no change", "least_change_taken_as_resolved": "17%"}}}, "atoms_in_the_cell": {"Ga": 28, "O": 57, "Zn": 15}, "density_g_per_cm3": 5.196, "youngs_modulus_gpa": 98.173, "mean_coordination": 4.256, "mean_bond_length_angstrom": 1.908, "formation_energy_ev_per_atom": -1.856, "static_dielectric_constant": 12.856, "refractive_index": 1.956, "bulk_modulus_gpa": 106.01, "shear_modulus_gpa": 36.478, "electronic_dielectric_constant": 3.685, "hse06_gap_between_levels_at_gamma_ev": 2.778, "failures": [], "structure_from_the_learned_potential": {"cubic_cell_side_angstrom": 10.724, "positions_angstrom": {"Ga": [[10.138, 0.593, 10.241], [9.755, 1.317, 4.363], [10.203, 3.976, 8.206], [3.888, 7.284, 6.965], [5.311, 5.131, 0.421], [8.167, 9.518, 3.182], [0.743, 8.245, 6.084], [4.216, 2.231, 1.53], [5.382, 10.208, 3.184], [6.264, 7.843, 1.775], [0.154, 5.314, 0.542], [2.894, 5.202, 1.794], [7.063, 4.532, 8.486], [7.139, 1.876, 2.873], [2.392, 0.811, 3.921], [3.537, 10.478, 6.663], [4.067, 0.061, 9.999], [2.363, 3.334, 6.392], [3.435, 7.798, 10.193], [5.056, 1.741, 5.303], [6.536, 0.447, 8.052], [0.724, 0.921, 6.904], [2.346, 6.025, 4.917], [5.425, 4.669, 5.386], [7.415, 9.782, 10.718], [6.393, 8.818, 5.933], [9.085, 10.17, 7.24], [0.462, 10.152, 2.38]], "O": [[9.854, 5.252, 6.905], [6.567, 4.045, 6.796], [6.468, 4.984, 3.967], [2.94, 4.245, 7.933], [8.041, 1.072, 7.27], [1.512, 4.427, 5.168], [9.089, 5.071, 0.706], [5.622, 4.189, 9.621], [0.56, 6.956, 1.327], [7.676, 7.709, 2.989], [0.506, 1.141, 3.257], [6.66, 2.156, 4.635], [0.656, 2.712, 7.433], [6.633, 6.035, 1.225], [7.088, 7.155, 6.104], [8.347, 0.548, 10.229], [7.203, 9.382, 7.594], [10.516, 2.25, 0.19], [4.377, 4.051, 1.612], [1.0, 7.335, 4.542], [3.824, 1.86, 10.485], [3.002, 6.309, 3.191], [4.14, 0.275, 4.53], [4.832, 8.511, 2.784], [5.876, 0.023, 9.666], [2.075, 9.811, 3.193], [6.762, 9.892, 4.515], [1.714, 9.755, 6.566], [1.372, 4.296, 1.473], [10.62, 0.003, 8.453], [7.508, 3.12, 1.651], [9.332, 5.631, 3.718], [2.716, 1.928, 2.489], [8.884, 8.438, 10.454], [10.119, 0.204, 5.797], [4.546, 8.892, 6.311], [0.45, 10.165, 0.55], [4.472, 7.361, 8.671], [8.552, 3.502, 8.935], [4.15, 6.025, 5.681], [5.07, 0.911, 6.971], [3.706, 6.193, 0.376], [8.553, 0.7, 3.134], [9.383, 2.925, 5.033], [4.116, 3.299, 5.429], [7.592, 6.289, 8.77], [9.957, 9.076, 3.156], [2.037, 6.977, 6.848], [9.834, 8.424, 6.941], [1.66, 7.768, 9.486], [2.231, 1.428, 5.816], [6.255, 8.261, 10.645], [5.469, 1.175, 2.343], [6.915, 9.838, 1.813], [3.505, 9.397, 0.3], [3.026, 10.69, 8.475], [0.415, 5.03, 9.446]], "Zn": [[7.637, 6.432, 4.429], [1.747, 5.866, 8.421], [10.266, 4.633, 5.083], [0.048, 8.268, 0.017], [2.952, 8.189, 2.892], [7.898, 4.85, 2.452], [8.204, 6.647, 10.671], [3.915, 3.265, 9.176], [6.375, 7.829, 8.776], [8.739, 6.791, 7.194], [8.701, 3.067, 0.146], [10.351, 7.126, 3.059], [1.03, 2.393, 1.627], [7.845, 2.707, 6.135], [1.512, 9.487, 8.656]]}}, "structure_relaxed_by_dft": {"cubic_cell_side_angstrom": 10.711, "positions_angstrom": {"Ga": [[10.139, 0.592, 10.218], [9.736, 1.323, 4.351], [10.205, 3.959, 8.205], [3.888, 7.271, 6.956], [5.311, 5.121, 0.417], [8.168, 9.512, 3.186], [0.727, 8.245, 6.052], [4.22, 2.231, 1.529], [5.375, 10.186, 3.201], [6.257, 7.833, 1.775], [0.16, 5.301, 0.54], [2.894, 5.189, 1.799], [7.052, 4.519, 8.478], [7.125, 1.884, 2.859], [2.395, 0.82, 3.923], [3.539, 10.478, 6.637], [4.044, 0.067, 10.0], [2.359, 3.332, 6.381], [3.438, 7.792, 10.19], [5.066, 1.75, 5.306], [6.527, 0.465, 8.059], [0.721, 0.907, 6.886], [2.341, 6.024, 4.912], [5.426, 4.668, 5.37], [7.377, 9.792, 10.706], [6.392, 8.799, 5.94], [9.066, 10.157, 7.233], [0.472, 10.142, 2.384]], "O": [[9.857, 5.239, 6.9], [6.564, 4.05, 6.779], [6.46, 4.977, 3.935], [2.937, 4.261, 7.914], [8.042, 1.082, 7.278], [1.512, 4.415, 5.143], [9.08, 5.051, 0.7], [5.609, 4.165, 9.603], [0.566, 6.952, 1.323], [7.687, 7.694, 2.987], [0.512, 1.145, 3.256], [6.673, 2.156, 4.632], [0.665, 2.697, 7.424], [6.637, 6.035, 1.212], [7.077, 7.126, 6.115], [8.337, 0.571, 10.225], [7.188, 9.378, 7.606], [10.516, 2.256, 0.174], [4.388, 4.049, 1.626], [0.978, 7.316, 4.517], [3.794, 1.868, 10.473], [3.007, 6.305, 3.19], [4.147, 0.267, 4.552], [4.828, 8.482, 2.806], [5.863, 0.048, 9.682], [2.089, 9.801, 3.193], [6.775, 9.883, 4.527], [1.708, 9.748, 6.546], [1.363, 4.283, 1.494], [10.609, 10.699, 8.442], [7.458, 3.121, 1.615], [9.311, 5.608, 3.701], [2.724, 1.941, 2.498], [8.849, 8.44, 10.444], [10.094, 0.194, 5.778], [4.548, 8.887, 6.315], [0.455, 10.147, 0.548], [4.465, 7.342, 8.667], [8.541, 3.482, 8.914], [4.158, 6.025, 5.664], [5.063, 0.942, 6.988], [3.698, 6.18, 0.375], [8.547, 0.71, 3.101], [9.382, 2.932, 5.028], [4.107, 3.3, 5.415], [7.587, 6.278, 8.772], [9.956, 9.067, 3.17], [2.031, 6.979, 6.815], [9.804, 8.41, 6.919], [1.652, 7.754, 9.471], [2.235, 1.424, 5.806], [6.198, 8.27, 10.63], [5.457, 1.16, 2.346], [6.902, 9.821, 1.821], [3.477, 9.392, 0.328], [3.023, 10.673, 8.46], [0.433, 5.015, 9.437]], "Zn": [[7.631, 6.42, 4.431], [1.744, 5.88, 8.405], [10.265, 4.638, 5.067], [0.036, 8.26, 0.013], [2.944, 8.175, 2.867], [7.895, 4.843, 2.432], [8.202, 6.633, 10.667], [3.89, 3.263, 9.155], [6.373, 7.817, 8.773], [8.743, 6.77, 7.201], [8.67, 3.018, 0.132], [10.321, 7.111, 3.044], [1.036, 2.379, 1.622], [7.857, 2.711, 6.146], [1.517, 9.461, 8.629]]}}, "run_times": ["melt and quench on the learned potential PET-MAD-S 1.6, 6 runs (100 atoms): 1,724 to 3,545 s each on 16 vCPUs (AMD EPYC, Intel Xeon).", "r²SCAN response to a field in our DFT code, 4 runs (100 atoms): 26 to 32 s each on one H100."]}